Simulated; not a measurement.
{"formula": "NaGdIn2Br6", "space_group": "C2", "property": "relaxed structure and formation energy", "method": {"name": "r²SCAN+rVV10", "program": "dft"}, "notes": ["A learned potential took the relaxation's first steps, and DFT finished it. No distortion of lower symmetry was looked for, except any that an order of spins or orbitals brings, so the crystal may be unstable against one.", "The hull is built from a list of measured and predicted phases of these elements, in the same method. Most of those were relaxed by a learned potential and then loosely by DFT, which in a few left the potential's cell as it was.", "A label such as In1 counts that element's sites, in the structure's order.", "Our list of phases has no other structure of this formula, so none was compared.", "The gap of a halide in r²SCAN+rVV10 is typically 25 to 35% too narrow, by our tests.", "r²SCAN+rVV10 can choose the wrong magnetic order, or give one to a crystal that really has none."], "caution": "Some of these results are doubtful; see the notes after them.", "values": {"formation_energy_eV_per_atom": -1.451, "energy_above_hull_meV_per_atom": 66, "cohesive_energy_eV_per_atom": 3.41, "band_gap_eV": 2.2, "gap_is_direct": true, "least_direct_gap_eV": 2.2, "density_g_per_cm3": 4.12, "volume_Å3_per_atom": 35.86, "magnetic_order": "ferromagnetic", "kind_of_order_is_decided_in_this_method": false, "net_moment_μB_per_formula_unit": 7.0, "dimensions_of_bonding": 3, "is_polar": true, "nearest_neighbours_Å": {"Gd–Br": 2.81, "Na–Br": 2.96, "In–Br": 3.17}, "neighbours": {"Na": "6 Br (2 at 2.96, 2 at 2.97 and 2 at 3.02 Å) [NaBr₆ octahedron, angles 79 to 96°]", "Gd": "6 Br (2 at 2.81, 2 at 2.83 and 2 at 2.85 Å) [GdBr₆ octahedron, angles 84 to 96°]", "In1": "6 Br (2 at 3.24, 2 at 3.27 and 2 at 3.30 Å) [InBr₆ octahedron, angles 79 to 98°]", "In2": "6 Br (2 at 3.17, 2 at 3.21 and 2 at 3.31 Å) [InBr₆ octahedron, angles 78 to 103°]", "Br1, Br2 and Br3": "1 Gd at 2.81 to 2.85 Å, 1 Na at 2.96 to 3.02 Å and 2 In at 3.17 to 3.31 Å"}, "lowest_mixture_of_other_formulas": [{"formula": "GdIn2Br5", "space_group": "Pnma", "share_of_atoms": 0.8, "formation_energy_eV_per_atom": -1.446, "structure_is_by_analogy": true}, {"formula": "NaBr", "space_group": "Fm-3m", "share_of_atoms": 0.2, "formation_energy_eV_per_atom": -1.8, "structure_is_from": "the Materials Project"}], "energy_above_that_mixture_meV_per_atom": 66}, "structure": {"cell": {"a": 7.623, "b": 13.165, "c": 7.497, "beta": 107.57}, "sites": [["Na", "2a", 0, 0, 0], ["Gd", "2a", 0, 0.6683, 0], ["In", "2a", 0, 0.3301, 0], ["In", "2b", 0, 0.4829, 0.5], ["Br", "4c", 0.1957, 0.8262, 0.2275], ["Br", "4c", 0.2326, 0.6533, 0.7664], ["Br", "4c", 0.2435, 0.5235, 0.2246]], "relaxed_in": "r²SCAN+rVV10", "before_relaxation": {"source": "a calculated one, made by putting other elements into a structure from the Materials Project or the Crystallography Open Database and relaxing it with the learned potential PET-OMat", "space_group": "C2", "cell": {"a": 7.901, "b": 13.373, "c": 8.067, "beta": 108.66}, "sites": [["Na", "2a", 0, 0, 0], ["Gd", "2a", 0, 0.6704, 0], ["In", "2a", 0, 0.3339, 0], ["In", "2b", 0, 0.4945, 0.5], ["Br", "4c", 0.2044, 0.8274, 0.2093], ["Br", "4c", 0.2273, 0.6529, 0.7868], ["Br", "4c", 0.2281, 0.5237, 0.2167]]}}, "notes_on_the_results": {"notes": ["Another state ties with parallel spins, which are shown by convention.", "Through its 6 Br, Na shares edges with 3 Gd and 5 In, and corners with 2 In. Through its 6 Br, Gd shares edges with 3 Na and 5 In, and corners with 2 In. Through its 6 Br, In1 shares edges with 3 Na, 3 Gd and 2 In, and corners with 2 In (In–Br–In 173°). Through its 6 Br, In2 shares edges with 2 Na, 2 Gd and 2 In, and corners with 2 Na, 2 Gd and 2 In (In–Br–In 173°).", "The formation energy is relative to bcc Na, ferromagnetic hcp Gd, fcc In and solid Br₂.", "The magnetic order is undecided, since the lowest states are too close to rank with confidence. The spins lie 7.5 Å or more apart and hardly couple, so they would be paramagnetic at all but the lowest temperatures.", "The band gap is direct, at Γ. Both edges of the gap belong to the minority spin."], "on_the_method": {"known_error": "On compounds with a large volume per atom in our tests, it missed measured formation enthalpies by 0.06 eV per atom and volumes by 1.7% on average. Its competing phases and elements may have used any of our builds. Put on one zero, their energies agreed within 0.13 meV per atom in nine of ten, but about one magnetic run in fifty ended in another state."}}, "run_times": {"relaxation_and_ground_state": ["r²SCAN+rVV10 single point, 6 runs (10 atoms, spin-polarised): from 23 s (24 k-points, light settings) to 54 s (36 k-points, light settings) on 4 vCPUs (Intel Xeon), summing to 3.7 min.", "r²SCAN+rVV10 single point, 11 runs (spin-polarised, light settings): from 5 s (20 atoms, 12 k-points) to 34 s (20 atoms, 42 k-points) on 16 vCPUs, summing to 3.7 min.", "r²SCAN+rVV10 relaxation, 5 runs (spin-polarised): from 14 s (10 atoms, 3×3×3 k-mesh, 2 steps) to 44 s (20 atoms, 60 k-points, 2 steps) on 16 vCPUs (Intel Xeon), summing to 2.3 min.", "r²SCAN+rVV10 single point with band energies, 2 runs (10 atoms, 120 k-points, spin-polarised): 19 s (bands at 5 k-points) and 61 s (bands at 72 k-points) on 16 vCPUs (Intel Xeon).", "Together these used 2.2 vCPU-hours."]}}